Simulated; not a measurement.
{"formula": "TiSb2", "space_group": "Pnma", "property": "relaxed structure and formation energy", "method": {"name": "r²SCAN", "program": "dft", "known_error": "On compounds other than oxides and halides in our tests, it missed measured formation enthalpies by 0.06 eV per atom and volumes by 1.6% on average. Its competing phases and elements may have used any of our builds. Put on one zero, their energies agreed within 0.13 meV per atom in nine of ten, but about one magnetic run in fifty ended in another state."}, "notes": ["The values with spin–orbit coupling rest on a further run, with no atom moved. All the others leave it out.", "The hull is built from a list of measured and predicted phases of these elements, in the same method. Most of those were relaxed by a learned potential and then loosely by DFT, which in a few left the potential's cell as it was.", "In our tests the cohesive energies of 22 transition metals missed by 0.4 eV per atom on average, and a compound carries its elements' errors in proportion.", "The states at the Fermi level are averaged over about 0.1 eV.", "A label such as Sb1 counts that element's sites, in the structure's order.", "The formation energy is relative to ω-Ti (lower in r²SCAN than its usual form) and rhombohedral Sb."], "values": {"formation_energy_eV_per_atom": -0.351, "energy_above_hull_meV_per_atom": 66, "cohesive_energy_eV_per_atom": 3.61, "band_gap_eV": 0.0, "states_at_fermi_level_per_eV_per_atom": 0.22, "unenhanced_sommerfeld_coefficient_mJ_per_K2_per_mol_of_atoms": 0.53, "density_g_per_cm3": 7.35, "volume_Å3_per_atom": 21.96, "magnetic_order": "none", "formation_energy_with_spin_orbit_eV_per_atom": -0.349, "band_gap_with_spin_orbit_eV": 0.0, "states_at_fermi_level_with_spin_orbit_per_eV_per_atom": 0.23, "dimensions_of_bonding": 3, "is_polar": false, "nearest_neighbours_Å": {"Ti–Sb": 2.81}, "neighbours": {"Ti": "9 Sb at 2.81 to 3.16 Å", "Sb1": "5 Ti (2 at 2.96, 2 at 2.99 and 1 at 3.16 Å) and 5 Sb (2 at 3.11, 2 at 3.48 and 1 at 3.58 Å)", "Sb2": "4 Ti (1 at 2.81, 2 at 2.87 and 1 at 3.05 Å) and 4 Sb (2 at 2.93 and 2 at 3.11 Å)"}, "shortest_distances_of_other_pairs_Å": {"Ti–Ti": 3.9}, "lowest_mixture_of_other_formulas": [{"formula": "TiSb", "space_group": "P6_3/mmc", "share_of_atoms": 0.667, "formation_energy_eV_per_atom": -0.567, "structure_is_from": "the Materials Project"}, {"formula": "Sb", "share_of_atoms": 0.333}], "energy_above_that_mixture_meV_per_atom": 27}, "measured": ["Measured on TiSb2 (I4/mcm): volume 21.42 Å³/atom (293 K, diffraction)."], "structure": {"cell": {"a": 7.313, "b": 3.904, "c": 9.229}, "sites": [["Ti", "4c", 0.2447, 0.25, 0.1604], ["Sb", "4c", 0.0589, 0.25, 0.8508], ["Sb", "4c", 0.137, 0.25, 0.4532]], "relaxed_in": "r²SCAN", "before_relaxation": {"source": "a guess, made by putting other elements into a known structure and scaling its cell", "space_group": "Pnma", "cell": {"a": 7.033, "b": 3.817, "c": 9.421}, "sites": [["Ti", "4c", 0.2322, 0.25, 0.1664], ["Sb", "4c", 0.0879, 0.25, 0.863], ["Sb", "4c", 0.1203, 0.25, 0.4604]]}}, "notes_on_the_results": {"notes": ["DFT reaches this structure both by itself and after a learned potential has taken the relaxation's first steps. No distortion of lower symmetry was looked for, except any that an order of spins or orbitals brings, so the crystal may be unstable against one.", "The crystal lies 66 meV per atom above another structure of this formula, a measured one (COD 8100156) in space group I4/mcm. That structure has a formation energy of −0.417 eV per atom and 21.7 Å³ per atom, and is listed with 6 atoms in its primitive cell. On its own mesh of k-points, that structure's gap is zero in r²SCAN.", "The relaxed crystal is itself among the listed phases, one built by analogy.", "No lower state came from starting with parallel spins.", "It has no gap, as the valence and conduction bands overlap, by at least 0.51 eV.", "With spin–orbit coupling it has no gap, as the valence and conduction bands overlap by at least 0.48 eV. Without it there is none, as they overlap by at least 0.51 eV. The two overlaps come from different k-points, so a change in them needn't all be the coupling's."]}, "run_times": {"relaxation_and_ground_state": ["The learned potential PET-MAD, first guess at the structure, which DFT may not use (12 atoms): 11 s on 4 vCPUs (AMD EPYC).", "r²SCAN single point, 6 runs (12 atoms): from 17 s (126 k-points, light settings) to 39 s (320 k-points) on 4 vCPUs (Intel Xeon), summing to 2.7 min.", "r²SCAN relaxation (12 atoms, 144 k-points, 6 steps): 22 s on 16 vCPUs (Intel Xeon).", "r²SCAN relaxation (12 atoms, 60 k-points, 7 steps): 44 s on 4 vCPUs (Intel Xeon).", "r²SCAN single point with band energies, 2 runs (12 atoms, 168 k-points): 17 s (bands at 186 k-points) and 22 s (bands at 483 k-points) on 16 vCPUs.", "r²SCAN single point with band energies, 2 runs (12 atoms, 168 k-points): 23 s (bands at 10 k-points) and 41 s (bands at 17 k-points) on 4 vCPUs (Intel Xeon).", "r²SCAN single point with density of states (12 atoms, 72 k-points, 576-point k-mesh for the density of states): 10 s on 16 vCPUs (Intel Xeon).", "r²SCAN+SOC single point with density of states (12 atoms, 72 k-points, 576-point k-mesh for the density of states): 43 s on 16 vCPUs (Intel Xeon).", "r²SCAN+SOC single point with band energies (12 atoms, 72 k-points, bands at 16 k-points): 28 s on 16 vCPUs (Intel Xeon).", "Together these used 57 vCPU-minutes."]}}